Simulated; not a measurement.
{"formula": "InSiTe3", "space_group": "C2/m", "property": "point defect", "of": {"defect": "F on Te's site", "site": ["Te", "8j", 0.2449, 0.1696, 0.7413]}, "method": {"name": "HSE06 supercell at one k-point, with the atoms held where r²SCAN+rVV10 left them after a search in PBEsol, and corrected for its size", "program": "VASP 6.6.1, with our DFT code for the band gap and the permittivities, and pydefect 0.10.1 for the correction"}, "notes": ["Charges from +1 to −1 were calculated, in a supercell of 50 atoms whose images lie 11.9 Å apart. There, at one mean-value k-point, away from Γ, VASP relaxed twelve defect structures with PBEsol, and then, with r²SCAN+rVV10, the best at each charge that the defect held. A relaxation stops, often at its first step in the second functional, once it is predicted to gain under 4 meV more in the first or 8 meV in the second, and that gain is counted. One that runs out of steps may have up to 50 meV left. The size correction (after Kumagai and Oba) uses a static permittivity of 8 to 20 by axis. Of two sites it is on the one that is lowest at a charge of +1, by 0.03 eV in PBEsol. Its other charges were started only there, and on another site its levels may differ.", "Only the nearest neighbours are listed, so longer bonds may be left out.", "A shallow level's depth isn't the hybrid's own, since the model takes its mass and permittivity from the study in r²SCAN.", "The remaining notes are on the crystal's structure and ground state.", "Without spin–orbit coupling, a narrow gap in r²SCAN+rVV10 of a compound of Sb, Te, Hg or Tl can be too wide as well as too narrow.", "With spin–orbit coupling a gap in r²SCAN+rVV10 is usually too narrow, so it needn't be nearer the real one than the gap without."], "caution": "Some of these results are doubtful; see the notes after them.", "values": {"host_band_gap_eV": 1.1, "stable_charges": [1, 0], "transition_levels": [{"charges": "+1/0", "above_valence_band_eV": 1.07, "below_conduction_band_eV": 0.03, "kind": "shallow donor"}]}, "structure": {"cell": {"a": 7.067, "b": 12.245, "c": 7.675, "beta": 107.58}, "sites": [["In", "4g", 0, 0.1669, 0], ["Si", "4i", 0.4477, 0, 0.8418], ["Te", "4i", 0.2461, 0, 0.2591], ["Te", "8j", 0.2449, 0.1696, 0.7413]], "relaxed_in": "r²SCAN+rVV10", "starting_structure": "a calculated one from the Alexandria database"}, "ground_state": {"method": "r²SCAN+rVV10", "program": "our DFT code", "energy_above_hull_meV_per_atom": 0, "magnetic_order": "none"}, "notes_on_the_results": {"notes": ["VASP then ran HSE06 on two of the defect's structures and on the perfect cell, with the atoms held. Those are the states that were stable in r²SCAN or might become so, and the hybrid hasn't tested any other charge. The valence-band top is the perfect cell's highest level, moved by r²SCAN's step from its k-point to the true top, and the gap of 1.1 eV is HSE06's by our DFT code. These values leave out spin–orbit coupling, which narrows the ground state's gap by 0.14 eV.", "As the Fermi level rises through the gap, the defect's charge goes from +1 to 0. (+1/0) is shallow: no deeper state of its electron was found, and a hydrogen-like model with a calculated band mass of 0.45 free-electron masses binds it by roughly 0.028 eV. No negative state was found to be stable in the gap.", "Counting from the valence-band top, the study from r²SCAN+rVV10's energies, in the same gap, has (+1/0) shallow, about 0.028 eV from the conduction-band bottom by a hydrogen-like model.", "At a charge of +1, it has 1 Si at 1.63 Å, where Te had 1 Si at 2.51 Å and 2 In at 3.00 Å (of which 2 In are now 3.78 to 3.81 Å away), and lies 0.9 Å off the site.", "In HSE06 some of the charge is in a band at a charge of 0, so that state is left out.", "These further numbers aren't settled. A state at a charge of 0 isn't counted, since some of the charge is in a band. If it is counted, then by HSE06's own states, at +1 and 0, (+1/0) lies 0.01 eV inside the conduction band. The energy of so spread an electron depends on the cell. At its one k-point, the perfect crystal's lowest empty level lies 0.17 eV above the conduction-band bottom, and the electron gains up to 0.08 eV by exchange with itself."], "on_the_method": {"known_error": "Twenty donors' levels were 0.13 eV from measured ones on average, but the eight deeper than 0.1 eV were 0.3 off and the worst 1.2."}}, "run_times": {"this_property": ["Our DFT code, r²SCAN single point, 2 runs (10 atoms): 6 s (30 k-points) and 16 s (135 k-points) on 4 vCPUs (AMD EPYC).", "Our DFT code, r²SCAN single point with band energies (10 atoms, 80 k-points, bands at 131 k-points): 10 s on 16 vCPUs (AMD EPYC).", "Our DFT code, r²SCAN single point with band energies, 2 runs (10 atoms, 80 k-points): 12 s (bands at 35 k-points) and 12 s (bands at 30 k-points) on 4 vCPUs (AMD EPYC).", "Our DFT code, HSE06 single point with band energies (10 atoms, 48 k-points, bands at 5 k-points): 2.3 min on 16 vCPUs (AMD EPYC).", "Our DFT code, r²SCAN single point with band energies (10 atoms, 4×4×4 k-mesh, bands at 4 k-points): 12 s on 4 vCPUs (AMD EPYC).", "Our DFT code, r²SCAN DFPT Γ-point phonons, permittivity and Born charges with their ground state (10 atoms, 80 k-points, 7×7×7 k-mesh for the density and further k-points of its own for the field's response): 2.3 min on 16 vCPUs (AMD EPYC).", "pydefect, finite-size charge corrections, 12 runs: 2 to 4 s each on 4 vCPUs (AMD EPYC), summing to 27 s.", "Its runs, timed or not, include those on the perfect crystal, and the semilocal search for the defect's structures."]}}